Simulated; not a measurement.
{"defect": "a vacancy of O", "passivant": "2 H", "place": "0.6 Å into the amorphous SiO₂ from interface 1, 4H-SiC(11-20) under SiO₂", "stack": "SiO₂ on 4H-SiC(11-20)", "series": ["the passivants of one O vacancy (at O215, a vacancy of O) in a stack of SiO₂ on 4H-SiC(11-20), by the passivant"], "model": "The clean cell has 247 atoms and is 10.7 × 10.1 Å in the plane. It repeats 15 Å of 4H-SiC and 11 Å of amorphous SiO₂, with no vacuum. In the plane the 4H-SiC has r²SCAN's lattice constant (a = 3.078 Å). The film is one small, fully bonded network of about 2.2 g/cm³, which stands in for the glass. Interface 1 has seven Si–O, four C–Si and three C–O bonds to the film. Interface 2 has seven Si–O, five C–Si and two C–O bonds to the film. The cell is one of 48 networks that were annealed by switching bonds under a model of springs, with four H atoms on chosen sorts of site. The learned potential PET-MAD relaxed the lowest, and r²SCAN chose among eight for a low energy, a clean gap, a small field in the channel and a usual density. The cell was aged until 47 anneals and pushes with PET-MAD proposed nothing that r²SCAN put 0.01 eV lower. r²SCAN then relaxed its atoms and its period. A real interface has many local structures, and this is only one.", "method": "Plane-wave PAW DFT in our DFT code, with waves that fade out about a cutoff of 510 eV and end at 561, the one k-point (¼, ¼, ¼) and 0.01 eV of Gaussian smearing. The meta-GGA r²SCAN and the screened hybrid HSE06 each relaxed all the atoms, at a fixed lattice. The learned potential PET-MAD, which knows no charge, relaxed 48 starts of the bare defect and 118 with the passivant, and proposed their forms. Rough neutral single points, and then the relaxed states' orbitals, suggested which charges could be stable with the Fermi level between about -1.6 and 4.7 eV on HSE06's scale below. No charge past ±4 was tried, nor past ±2 in a cell that differs from the clean one only by an O atom or an added H. r²SCAN relaxed the likeliest forms, and any that were built by rule, with the charge +2, +1 or 0 when bare and +4, +3, +2, +1, 0, −1 or −2 with the passivant. In each charge that the bare defect or the passivated one held, it also relaxed any new form among the lowest two that another learned potential found from those forms and 32 or more distortions. For the bare and the passivated defect that search had two rounds, whose starts and forms are counted together, repeats included. The second had more and other distortions, and handed up to twice as many forms to r²SCAN. HSE06 relaxed the lowest of them, and further starts. Each charge's lowest state was then solved again with a free spin and a search for lower electronic states. A charge counts only if it stays at the defect, and its periodic images are removed by this study's own solution of Komsa and Pasquarello's model for layered dielectrics. The single points are only of the charges that HSE06 holds. So small a cell can't show a shallow level. A layer's band edges are calculated apart, in the same functional on a k-mesh, and lined up by the potential at its inner atoms. They are the bulk material's, and lack a thin layer's confinement, though a monolayer's are those of the lone sheet. A crystal's have r²SCAN's shift from spin–orbit coupling, which nothing else has, and a glass's lie in the tails of its bands. No energy has vibrations or temperature.", "known_errors": "Against 10 measured activation energies of H₂'s reaction with dangling bonds and of the H's loss, with zero-point terms, HSE06 was 0.35 eV off on average (16% of their size). That missed our marks, but beat predicting no change between like cases. The others' mean misses were: HISS 0.36 eV (17%), r²SCAN 0.39 eV (18%). At the Si and Ge of a channel, its barriers counted from H₂ in the gas were on average 0.33 eV too low (21%), and its energies to free an H atom 0.48 eV too high (18%). Some of the measured barriers count from H₂ dissolved in the oxide, which could move that first error by 0.1 eV (6%) either way. Those are all in Si, SiGe, SiC or SiO₂, and no other material's, passivant's or step's energy was checked. r²SCAN's anharmonic X–H stretches were on average 2.6% from 12 measured ones, some of them on free surfaces. That failed our check, as it did no better between like cases than predicting no change. Against 10 measured levels of dangling bonds at Si and SiC under SiO₂, HSE06 was 0.58 eV off on average (28% of the gap). That failed our check, as it did no better between like cases than predicting no change. On Si its +1/0 levels were on average 0.31 eV too low (28%), and its 0/−1 levels 0.13 eV too high (12%). On SiC those of a C adatom over a second-layer C, which may not be the measured centre, were 2.01 eV too high (62%). On the hollow site, which was tried afterwards, its +1/0 level was 0.43 eV too low (13%), and its 0/−1 level 0.92 eV too high (28%). Against 46 measured levels of main-group defects in bulk crystals, placed in the middle of such stacks' channels, HSE06 gave a value for 43, and was 0.13 eV off on average (7% of the gap). That missed our marks, but beat predicting no change between like cases. Against 24 measured levels of transition metals placed likewise, HSE06 was 0.18 eV off on average (13% of the gap). That passed our check. Against 9 measured levels in insulators, which are less surely assigned, HSE06 gave a value for 7, and was 0.54 eV off on average (8% of the insulator's calculated gap), mostly too low. That missed our marks, but beat predicting no change between like cases. Against 36 measured valence offsets at insulators, HSE06 was 0.73 eV off on average (36% of their size), mostly too low. That missed our marks, but beat predicting no change between like cases. HSE06's isotropic hyperfine couplings were a median of 22% from 9 measured ones. That missed our marks, but beat predicting no change between like cases. A 4×4 k-mesh moved r²SCAN's formation energies of seven defects by up to 0.03 eV (about 1%) in a stack on Si that is 12 Å wide, and a Si vacancy's by 0.18 eV (about 5%) in one of 11 Å. The search for forms had one round unless the method says two, and it can miss a lower one, above all in a glass. After one round, a harder search put some charge over 0.1 eV lower in r²SCAN in 18 of 70 random defects, by 0.55 eV on average (19% of those formation energies) and up to 1.3. After two, a third round did so in 8 of 50 others, by 0.47 eV on average (23% of those formation energies) and up to 1.0. A state with fewer than two unpaired electrons had our DFT code's light search for lower electronic states, and its standard one lowered none of 180 such states. In 139 defects, VASP's r²SCAN levels on the same structures differed by 0.02 eV on average (0.8% of the first layer's HSE06 gap). In 73 cases drawn at random, a wider search from another seed found a passivated form over 0.1 eV lower in r²SCAN for 21, by up to 3.44 eV (74% of its binding energy). In 69 cases, VASP's r²SCAN binding energy on the same structures differed by 0.03 eV on average (0.5%).", "notes": ["In HSE06's charge +4 the passivant has left the vacancy's neighbours, and bonds only to O236 and O197. That charge's energies and levels are those of the open vacancy with the passivant beside it.", "In HSE06's charge +1 the passivant has left the defect's own atoms, and bonds to C156 and O206.", "In HSE06's charge 0 the passivant has left the defect's own atoms, and bonds to C156 and O206.", "The lone interstitial: In HSE06's charge +1 it brings the new bond O199–H248. In HSE06's charge 0 it brings the new bond O199–H248. In HSE06's charge −1 it brings the new bond O199–H248. In HSE06's charge 0 and −1 one of the interface's own C–O bonds has broken (C6–O199), which takes up to two electrons. A level that breaks it may be the stack's own, and not the defect's.", "Bare: The defect may have further levels in its own layer's wider gap, since a charge whose orbital lies in the bands of 4H-SiC can't be kept on it here.", "With the passivant: In r²SCAN charge +2 lies 3.44 eV lower, by its relaxation alone, once the defect has moved to a site nearby, which isn't counted here.", "With the passivant: In HSE06's charge +1 a neighbouring O has moved into the vacant site and left its own, which makes another defect. So a level between such a charge and another joins two different defects.", "With the passivant: The defect may have further levels in its own layer's wider gap, since a charge whose orbital lies in the bands of 4H-SiC can't be kept on it here.", "With the passivant: At a level outside the gap of 4H-SiC, one of the two charges would in time give its carrier to those bands. It stays at the defect here, since this thin cell's gap is wider or its own atoms hold it."], "conventions": "Edges, levels and orbitals count from each functional's own valence edge of 4H-SiC, where that layer comes nearest to the bare defect, though a lone interstitial inside that layer counts from the edge at its own place. A built-in field makes that edge vary with depth, which moves any energy that changes the charge. A binding energy is what it takes to remove the passivant, and a reaction energy is negative where passivation gives energy off. An energy at an edge or at mid-gap has the Fermi level there in 4H-SiC, and each defect in its lowest held charge. Atoms keep their numbers in the clean stack, added ones follow those, and z runs across the layers. Each near atom is at its periodic image nearest the defect, so a bond may cross the cell's edge. An IAO charge is an atom's charge in our DFT code's intrinsic atomic orbitals.", "band_edges_eV": {"HSE06": {"4H-SiC": {"valence": 0.0, "conduction": 3.13}, "amorphous SiO₂": {"valence": -2.39, "conduction": 5.08}}, "HISS": {"4H-SiC": {"valence": 0.0, "conduction": 3.67}, "amorphous SiO₂": {"valence": -2.72, "conduction": 5.82}}, "TASK": {"4H-SiC": {"valence": 0.0, "conduction": 2.96}, "amorphous SiO₂": {"valence": -2.21, "conduction": 6.28}}, "r²SCAN": {"4H-SiC": {"valence": 0.0, "conduction": 2.6}, "amorphous SiO₂": {"valence": -1.99, "conduction": 4.37}}, "G₀W₀ from HSE06, in the bulk crystal, on HSE06's scale, with no like correction to the defect's levels": {"known_error": "G₀W₀'s edges aren't shown to be better than the hybrids'. It has no vertex terms or vibrations, its gap of Si is 1.41 eV, or 26% over the 1.12 measured at room temperature, and a start from r²SCAN made seven crystals' gaps 6 to 15% narrower.", "4H-SiC": {"valence": -0.68, "conduction": 3.01}}}, "binding_energy_eV": {"against 2 free H atoms": {"with both in charge +2": {"HSE06": 6.31, "HISS": 6.43, "r²SCAN": 6.41}, "with both in charge +1": {"HSE06": 6.87, "HISS": 7.07, "r²SCAN": 6.92}, "with both in charge 0": {"HSE06": 5.81, "HISS": 5.89, "r²SCAN": 6.0}, "at the valence edge": {"HSE06": 6.87, "HISS": 6.74, "r²SCAN": 6.83}, "at mid-gap": {"HSE06": 5.81, "HISS": 5.89, "r²SCAN": 6.0}, "at the conduction edge": {"HSE06": 5.81, "HISS": 5.89, "r²SCAN": 6.0}}, "against 2 separate atoms of interstitial H, as found at one place 2.1 Å into the amorphous SiO₂": {"at the valence edge, where HSE06 gives that the charge +1": {"HSE06": 0.52, "r²SCAN": 1.25}, "at mid-gap, where HSE06 gives that the charge 0": {"HSE06": 1.3, "r²SCAN": 1.05}}}, "reaction_energy_at_mid-gap_eV": {"exchanging atoms with H₂ molecules": {"HSE06": -1.28, "HISS": -1.37, "r²SCAN": -1.33}}, "effect on the gap of 4H-SiC": {"bare, it has a deep level in the gap; with the passivant, it has a deep level in the gap": ["HSE06", "HISS"], "bare, it is neutral across the gap; with the passivant, it has a deep level in the gap": ["TASK", "r²SCAN"]}, "lowest_held_charges_as_the_Fermi_level_rises_through_that_gap": {"bare": {"HSE06": ["+2", "+1", "0"], "HISS": ["+2", "0"], "TASK": ["0"], "r²SCAN": ["0"]}, "passivated": {"HSE06": ["+1", "0"], "HISS": ["+1", "0"], "TASK": ["+1", "0"], "r²SCAN": ["+1", "0"]}}, "charge_transition_levels_eV": {"bare": {"+2/+1": {"HSE06": 0.0, "HISS": 0.33, "TASK": -0.42, "r²SCAN": -0.57}, "+1/0": {"HSE06": 0.13, "HISS": 0.33, "TASK": -0.17, "r²SCAN": -0.09}}, "passivated": {"+4/+2": {"HSE06": -1.33, "HISS": -1.16, "TASK": -1.99, "r²SCAN": -1.77}, "+2/+1": {"HSE06": -0.56, "HISS": -0.31, "TASK": -1.26, "r²SCAN": -1.08}, "+1/0": {"HSE06": 1.2, "HISS": 1.51, "TASK": 0.89, "r²SCAN": 0.83}, "0/−1, which are never the lowest together in HSE06": {"HSE06": 4.26, "HISS": 4.64, "TASK": 3.85, "r²SCAN": 3.69}, "0/−2": {"HSE06": 3.82, "HISS": 4.29, "TASK": 3.46, "r²SCAN": 3.33}, "−1/−2, which are never the lowest together in HSE06": {"HSE06": 3.38, "HISS": 3.93, "TASK": 3.08, "r²SCAN": 2.97}}}, "agreement_of_the_functionals": {"spread_of_the_binding_energy_at_mid-gap": "0.19 eV, or 3% of HSE06's binding energy", "all_give_the_reaction_with_the_elements_one_sign": true}, "bare_at_mid-gap_in_HSE06": [{"charge": "0", "net_spin_moment_mu_B": 0, "atoms": [{"atom": "Si181", "bonds_angstrom": {"O218": 1.62, "O206": 1.678, "C150": 1.941, "Si151": 2.427}, "bond_angles_degrees": [95.8, 103.2, 105.1, 107.0, 111.4, 130.3], "iao_charge": 1.23, "iao_charge_in_the_clean_stack": 1.65}, {"atom": "Si151", "bonds_angstrom": {"C152": 1.887, "C138": 1.903, "C158": 1.942, "Si181": 2.427}, "bond_angles_degrees": [88.6, 104.3, 107.3, 111.6, 112.0, 130.2], "iao_charge": 0.74, "iao_charge_in_the_clean_stack": 1.29}], "distances_across_the_defect_angstrom": {"Si181–Si151": 2.43}, "new_bonds_angstrom": {"Si151–Si181": 2.43}, "largest_move_of_a_host_atom_angstrom": {"within 5 Å": 0.44, "beyond": 0.21}, "included_correction_for_periodic_images_eV": 0.0}], "passivated_in_HSE06": [{"charge": "+4", "net_spin_moment_mu_B": 0, "atoms": [{"atom": "H248", "bonds_angstrom": {"O236": 0.987}, "iao_charge": 0.43}, {"atom": "H249", "bonds_angstrom": {"O197": 0.988}, "iao_charge": 0.43}, {"atom": "Si181", "bonds_angstrom": {"O218": 1.558, "H162": 1.67, "O206": 1.694, "C150": 1.843}, "bond_angles_degrees": [88.4, 90.3, 109.6, 116.3, 116.7, 126.4], "iao_charge": 1.5, "iao_charge_in_the_clean_stack": 1.65}, {"atom": "Si151", "bonds_angstrom": {"C138": 1.785, "C158": 1.812, "C152": 1.816}, "bond_angles_degrees": [117.1, 117.5, 119.5], "iao_charge": 1.16, "iao_charge_in_the_clean_stack": 1.29}], "distances_across_the_defect_angstrom": {"Si181–Si151": 3.76}, "new_bonds_angstrom": {"H162–Si181": 1.67, "O197–H249": 0.99, "O236–H248": 0.99}, "largest_move_of_a_host_atom_angstrom": {"within 5 Å": 0.88, "beyond": 0.19}, "localised_orbitals": [{"eV": 0.52, "spin": "both", "filling": 0.0, "share_on_the_near_atoms": 0.68, "largest_shares": {"Si151": 0.4, "C138": 0.06}}], "included_correction_for_periodic_images_eV": 1.79}, {"charge": "+2", "net_spin_moment_mu_B": 0, "atoms": [{"atom": "H248", "bonds_angstrom": {"Si181": 1.585, "Si151": 1.757}, "bond_angles_degrees": [132.7], "iao_charge": -0.17}, {"atom": "H249", "bonds_angstrom": {"O206": 0.975}, "iao_charge": 0.39}, {"atom": "Si181", "bonds_angstrom": {"O218": 1.566, "H248": 1.585, "O213": 1.755, "C150": 1.824}, "bond_angles_degrees": [95.0, 106.4, 107.4, 110.0, 112.7, 122.0], "iao_charge": 1.48, "iao_charge_in_the_clean_stack": 1.65}, {"atom": "Si151", "bonds_angstrom": {"H248": 1.757, "C138": 1.824, "C158": 1.839, "C152": 1.841}, "bond_angles_degrees": [93.6, 101.2, 112.9, 114.2, 116.4, 116.5], "iao_charge": 1.11, "iao_charge_in_the_clean_stack": 1.29}, {"atom": "O206", "bonds_angstrom": {"H249": 0.975, "C156": 1.438}, "bond_angles_degrees": [112.3], "iao_charge": -0.6, "iao_charge_in_the_clean_stack": -0.65}], "distances_across_the_defect_angstrom": {"Si181–Si151": 3.06}, "new_bonds_angstrom": {"Si151–H248": 1.76, "Si181–O213": 1.75, "Si181–H248": 1.58, "O206–H249": 0.98}, "broken_bonds_angstrom": {"Si181–O206": 2.81}, "largest_move_of_a_host_atom_angstrom": {"within 5 Å": 1.02, "beyond": 0.15}, "localised_orbitals": [{"eV": 2.07, "spin": "both", "filling": 0.0, "share_on_the_near_atoms": 0.73, "largest_shares": {"Si151": 0.23, "H248": 0.17, "Si181": 0.09, "C158": 0.06}}], "included_correction_for_periodic_images_eV": 0.47}, {"charge": "+1", "net_spin_moment_mu_B": 1, "atoms": [{"atom": "H248", "bonds_angstrom": {"O206": 0.976}, "iao_charge": 0.41}, {"atom": "H249", "bonds_angstrom": {"C156": 1.096}, "iao_charge": 0.23}, {"atom": "Si181", "bonds_angstrom": {"O218": 1.61, "O206": 1.629, "O213": 1.773, "C150": 1.846}, "bond_angles_degrees": [102.4, 102.7, 105.4, 110.4, 116.7, 118.7], "iao_charge": 1.61, "iao_charge_in_the_clean_stack": 1.65}, {"atom": "Si151", "bonds_angstrom": {"C158": 1.862, "C138": 1.862, "C152": 1.883}, "bond_angles_degrees": [113.2, 113.3, 113.5], "iao_charge": 0.77, "iao_charge_in_the_clean_stack": 1.29}, {"atom": "C156", "bonds_angstrom": {"H249": 1.096, "Si155": 1.878, "Si149": 1.885, "Si137": 1.895}, "bond_angles_degrees": [107.9, 108.6, 109.3, 109.9, 110.0, 111.0], "iao_charge": -1.01, "iao_charge_in_the_clean_stack": -0.59}, {"atom": "O206", "bonds_angstrom": {"H248": 0.976, "Si181": 1.629}, "bond_angles_degrees": [116.9], "iao_charge": -0.82, "iao_charge_in_the_clean_stack": -0.65}], "distances_across_the_defect_angstrom": {"Si181–Si151": 3.33}, "new_bonds_angstrom": {"C156–H249": 1.1, "Si181–O213": 1.77, "O206–H248": 0.98}, "broken_bonds_angstrom": {"C156–O206": 3.37}, "largest_move_of_a_host_atom_angstrom": {"within 5 Å": 2.18, "beyond": 0.27}, "hirshfeld_spins": {"Si151": 0.44, "O206": 0.09}, "hyperfine_couplings_MHz": [{"atom": "Si151", "isotope": "Si-29", "isotropic": -534.1, "principal_values": [-679.6, -461.7, -460.9]}, {"atom": "O206", "isotope": "O-17", "isotropic": -182.2, "principal_values": [-200.0, -173.8, -172.9]}, {"atom": "Si139", "isotope": "Si-29", "isotropic": -57.4, "principal_values": [-63.4, -55.0, -53.9]}, {"atom": "Si119", "isotope": "Si-29", "isotropic": -36.5, "principal_values": [-41.4, -34.9, -33.3]}], "localised_orbitals": [{"eV": 1.77, "spin": "up", "filling": 1.0, "share_on_the_near_atoms": 0.69, "largest_shares": {"Si151": 0.4, "O206": 0.09, "C138": 0.07}}], "included_correction_for_periodic_images_eV": 0.16}, {"charge": "0", "net_spin_moment_mu_B": 0, "atoms": [{"atom": "H248", "bonds_angstrom": {"O206": 0.962}, "iao_charge": 0.4}, {"atom": "H249", "bonds_angstrom": {"C156": 1.082}, "iao_charge": 0.22}, {"atom": "Si181", "bonds_angstrom": {"O218": 1.652, "O206": 1.668, "C150": 1.971, "Si151": 2.542}, "bond_angles_degrees": [92.9, 98.1, 102.1, 108.7, 117.3, 138.8], "iao_charge": 1.21, "iao_charge_in_the_clean_stack": 1.65}, {"atom": "Si151", "bonds_angstrom": {"C152": 1.887, "C138": 1.901, "C158": 1.955, "Si181": 2.542}, "bond_angles_degrees": [95.3, 103.2, 105.9, 106.1, 111.6, 133.6], "iao_charge": 0.72, "iao_charge_in_the_clean_stack": 1.29}, {"atom": "C156", "bonds_angstrom": {"H249": 1.082, "Si155": 1.837, "Si137": 1.847, "Si149": 1.872}, "bond_angles_degrees": [103.5, 107.3, 108.4, 111.3, 111.7, 114.1], "iao_charge": -1.04, "iao_charge_in_the_clean_stack": -0.59}, {"atom": "O206", "bonds_angstrom": {"H248": 0.962, "Si181": 1.668}, "bond_angles_degrees": [118.2], "iao_charge": -0.83, "iao_charge_in_the_clean_stack": -0.65}], "distances_across_the_defect_angstrom": {"Si181–Si151": 2.54}, "new_bonds_angstrom": {"Si151–Si181": 2.54, "C156–H249": 1.08, "O206–H248": 0.96}, "broken_bonds_angstrom": {"C156–O206": 2.79}, "largest_move_of_a_host_atom_angstrom": {"within 5 Å": 1.16, "beyond": 0.35}, "included_correction_for_periodic_images_eV": 0.0, "near_atoms_angstrom": {"H248": [0.24, -0.38, 0.79], "O206": [-0.69, -0.14], "H249": [-0.35, -1.22, -0.68], "Si181": [-1.18, 1.26, 0.09], "C156": [-0.89, -1.5, -1.57], "O197": [2.11, -1.1, 0.01], "Si151": [0.8, 1.8, -1.4], "O218": [-1.91, 1.85, 1.45], "C150": [-2.55, 1.09, -1.32], "Si149": [-2.62, -0.81, -1.44], "Si137": [0.01, -0.8, -3.03], "C138": [0.03, 1.09, -2.99], "C158": [2.65, 1.15, -1.48], "H162": [-3.3, -1.33, -0.23], "O201": [-0.27, 1.07, 3.42], "Si155": [-0.88, -3.34, -1.51], "O243": [-0.13, -4.02, -0.2], "C152": [0.91, 3.68, -1.46], "O213": [-1.54, 3.81, -0.28], "O236": [0.61, 4.09, 1.42], "Si168": [-0.02, 4.43, -0.04]}}, {"charge": "−1", "net_spin_moment_mu_B": 1, "atoms": [{"atom": "H248", "bonds_angstrom": {"Si181": 1.485}, "iao_charge": -0.19}, {"atom": "H249", "bonds_angstrom": {"O206": 0.989}, "iao_charge": 0.38}, {"atom": "Si181", "bonds_angstrom": {"H248": 1.485, "O206": 1.628, "O218": 1.64, "C150": 1.906}, "bond_angles_degrees": [98.1, 102.6, 110.9, 111.4, 114.0, 118.0], "iao_charge": 1.39, "iao_charge_in_the_clean_stack": 1.65}, {"atom": "Si151", "bonds_angstrom": {"C138": 1.884, "C158": 1.886, "C152": 1.898}, "bond_angles_degrees": [110.1, 110.7, 111.6], "iao_charge": 0.75, "iao_charge_in_the_clean_stack": 1.29}, {"atom": "C156", "bonds_angstrom": {"Si155": 1.783, "Si137": 1.788, "Si149": 1.819}, "bond_angles_degrees": [111.4, 111.9, 114.0], "iao_charge": -1.22, "iao_charge_in_the_clean_stack": -0.59}, {"atom": "O206", "bonds_angstrom": {"H249": 0.989, "Si181": 1.628}, "bond_angles_degrees": [114.1], "iao_charge": -0.86, "iao_charge_in_the_clean_stack": -0.65}], "distances_across_the_defect_angstrom": {"Si181–Si151": 3.21}, "new_bonds_angstrom": {"Si181–H248": 1.49, "O206–H249": 0.99}, "broken_bonds_angstrom": {"C156–O206": 2.69}, "largest_move_of_a_host_atom_angstrom": {"within 5 Å": 1.1, "beyond": 0.23}, "hirshfeld_spins": {"Si151": 0.44, "Si181": 0.09}, "hyperfine_couplings_MHz": [{"atom": "Si151", "isotope": "Si-29", "isotropic": -665.2, "principal_values": [-795.2, -601.2, -599.2]}, {"atom": "Si181", "isotope": "Si-29", "isotropic": -211.5, "principal_values": [-234.6, -200.4, -199.5]}, {"atom": "H248", "isotope": "H-1", "isotropic": 28.2, "principal_values": [10.2, 12.6, 61.9]}, {"atom": "Si139", "isotope": "Si-29", "isotropic": -50.1, "principal_values": [-57.0, -47.2, -46.0]}], "localised_orbitals": [{"eV": 1.13, "spin": "up", "filling": 1.0, "share_on_the_near_atoms": 0.76, "largest_shares": {"C156": 0.46, "H249": 0.08}}, {"eV": 1.16, "spin": "down", "filling": 1.0, "share_on_the_near_atoms": 0.76, "largest_shares": {"C156": 0.46, "H249": 0.08}}, {"eV": 2.4, "spin": "up", "filling": 1.0, "share_on_the_near_atoms": 0.82, "largest_shares": {"Si151": 0.35, "H248": 0.15, "C158": 0.07, "C138": 0.06}}], "included_correction_for_periodic_images_eV": 0.06}, {"charge": "−2", "net_spin_moment_mu_B": 0, "atoms": [{"atom": "H248", "bonds_angstrom": {"Si181": 1.483}, "iao_charge": -0.2}, {"atom": "H249", "bonds_angstrom": {"O206": 0.976}, "iao_charge": 0.38}, {"atom": "Si181", "bonds_angstrom": {"H248": 1.483, "O206": 1.651, "O218": 1.751, "C150": 2.082, "Si151": 2.597}, "iao_charge": 1.14, "iao_charge_in_the_clean_stack": 1.65}, {"atom": "Si151", "bonds_angstrom": {"C138": 1.908, "C152": 1.954, "C158": 1.987, "Si181": 2.597}, "bond_angles_degrees": [101.7, 102.6, 103.0, 103.8, 108.8, 135.3], "iao_charge": 0.53, "iao_charge_in_the_clean_stack": 1.29}, {"atom": "C156", "bonds_angstrom": {"Si155": 1.776, "Si137": 1.782, "Si149": 1.815}, "bond_angles_degrees": [111.8, 112.8, 114.8], "iao_charge": -1.22, "iao_charge_in_the_clean_stack": -0.59}, {"atom": "O206", "bonds_angstrom": {"H249": 0.976, "Si181": 1.651}, "bond_angles_degrees": [113.8], "iao_charge": -0.86, "iao_charge_in_the_clean_stack": -0.65}], "distances_across_the_defect_angstrom": {"Si181–Si151": 2.6}, "new_bonds_angstrom": {"Si151–Si181": 2.6, "Si181–H248": 1.48, "O206–H249": 0.98}, "broken_bonds_angstrom": {"C156–O206": 2.74}, "largest_move_of_a_host_atom_angstrom": {"within 5 Å": 1.11, "beyond": 0.38}, "localised_orbitals": [{"eV": 1.76, "spin": "both", "filling": 1.0, "share_on_the_near_atoms": 0.77, "largest_shares": {"C156": 0.43, "H249": 0.07}}, {"eV": 2.43, "spin": "both", "filling": 1.0, "share_on_the_near_atoms": 0.85, "largest_shares": {"Si151": 0.31, "H248": 0.12, "Si181": 0.1, "C138": 0.06}}], "included_correction_for_periodic_images_eV": 0.34}], "hydrogen's_vibrations_in_r²SCAN": {"charge": "0", "stretches_with_only_that_bond's_atoms_moving_per_cm": [{"bond": "O206–H248", "length_angstrom": 0.965, "with_H": {"harmonic": 3731, "anharmonic_fundamental": 3536}, "with_D": {"harmonic": 2716, "anharmonic_fundamental": 2612}}, {"bond": "C156–H249", "length_angstrom": 1.082, "with_H": {"harmonic": 3185, "anharmonic_fundamental": 3074}, "with_D": {"harmonic": 2338, "anharmonic_fundamental": 2278}}], "harmonic_modes_of_its_H_with_all_other_atoms_held_per_cm": [612, 815, 850, 932, 3084, 3621], "their_zero_point_energy_eV": {"H": 0.615, "D": 0.435}}, "higher_forms_with_the_passivant": {"charge +4": {"r²SCAN": [{"eV_higher": 0.42, "net_spin_moment_mu_B": 0, "new_bonds_angstrom": {"H162–Si181": 1.68, "O197–H248": 1.01, "O216–H249": 0.98}}, {"eV_higher": 0.47, "net_spin_moment_mu_B": 0, "new_bonds_angstrom": {"H162–Si181": 1.7, "O213–H248": 0.98, "O236–H249": 1.0}}]}, "charge +2": {"HSE06": [{"eV_higher": 0.2, "net_spin_moment_mu_B": 0, "new_bonds_angstrom": {"Si151–H248": 1.78, "Si181–H248": 1.55, "O206–H249": 1.01}}], "r²SCAN": [{"eV_higher": 0.19, "net_spin_moment_mu_B": 0, "new_bonds_angstrom": {"Si151–H248": 1.77, "Si181–H248": 1.56, "O206–H249": 1.02}}, {"eV_higher": 0.77, "net_spin_moment_mu_B": 0, "new_bonds_angstrom": {"Si151–Si181": 2.44, "O206–H249": 1.01, "O236–H248": 1.0}}, {"eV_higher": 1.06, "net_spin_moment_mu_B": 0, "new_bonds_angstrom": {"Si151–H248": 1.46, "Si181–O213": 1.88, "O206–H249": 0.96}, "broken_bonds_angstrom": {"C156–O206": 2.94}}, {"eV_higher": 1.75, "net_spin_moment_mu_B": 0, "new_bonds_angstrom": {"Si151–Si181": 2.42, "O213–H249": 0.98, "O218–H248": 0.97}}, {"eV_higher": 1.8, "net_spin_moment_mu_B": 0, "new_bonds_angstrom": {"Si151–Si181": 2.42, "O213–H248": 0.99, "O236–H249": 1.02}}]}, "charge +1": {"r²SCAN": [{"eV_higher": 0.25, "net_spin_moment_mu_B": 1, "new_bonds_angstrom": {"C156–H249": 1.1, "Si181–O213": 1.8, "O206–H248": 0.99}, "broken_bonds_angstrom": {"C156–O206": 3.3}}, {"eV_higher": 1.35, "net_spin_moment_mu_B": 1, "new_bonds_angstrom": {"Si151–H248": 1.66, "Si181–H248": 1.66, "O206–H249": 0.97}, "broken_bonds_angstrom": {"C156–O206": 2.6}}, {"eV_higher": 1.42, "net_spin_moment_mu_B": 1, "new_bonds_angstrom": {"Si151–H248": 1.7, "Si181–H248": 1.65, "O206–H249": 0.97}, "broken_bonds_angstrom": {"C156–O206": 2.55}}, {"eV_higher": 1.55, "net_spin_moment_mu_B": 1, "new_bonds_angstrom": {"Si151–H248": 1.46, "Si181–O213": 1.86, "O206–H249": 0.96}, "broken_bonds_angstrom": {"C156–O206": 2.95}}, {"eV_higher": 2.39, "net_spin_moment_mu_B": 1, "new_bonds_angstrom": {"Si181–O213": 1.81, "Si181–H248": 1.48, "O206–H249": 0.98}, "broken_bonds_angstrom": {"Si181–O206": 2.92}}, {"eV_higher": 2.52, "net_spin_moment_mu_B": 1, "new_bonds_angstrom": {"Si181–H248": 1.46, "O206–H249": 1.0}}, {"eV_higher": 3.13, "net_spin_moment_mu_B": 1, "new_bonds_angstrom": {"Si151–H249": 1.64, "Si181–H248": 1.45, "Si181–H249": 1.59}, "broken_bonds_angstrom": {"C150–Si181": 3.53}}]}, "charge 0": {"r²SCAN": [{"eV_higher": 0.7, "net_spin_moment_mu_B": 0, "new_bonds_angstrom": {"Si151–H248": 1.49, "C156–H249": 1.1}, "broken_bonds_angstrom": {"C156–O206": 2.77}}, {"eV_higher": 1.07, "net_spin_moment_mu_B": 0, "new_bonds_angstrom": {"Si151–H248": 1.61, "Si181–H248": 1.74, "O206–H249": 1.02}, "broken_bonds_angstrom": {"C156–O206": 2.64}}, {"eV_higher": 1.17, "net_spin_moment_mu_B": 0, "new_bonds_angstrom": {"Si151–H248": 1.46, "Si181–O213": 1.9, "O206–H249": 1.01}, "broken_bonds_angstrom": {"C156–O206": 2.83}}, {"eV_higher": 1.72, "net_spin_moment_mu_B": 0, "new_bonds_angstrom": {"Si151–H248": 1.45, "Si181–H249": 1.44}}, {"eV_higher": 3.09, "net_spin_moment_mu_B": 0, "new_bonds_angstrom": {"Si151–Si181": 2.53, "Si181–H248": 1.48, "O206–H249": 0.99}}, {"eV_higher": 3.2, "net_spin_moment_mu_B": 0, "new_bonds_angstrom": {"Si151–H249": 1.62, "Si181–H248": 1.46, "Si181–H249": 1.57}, "broken_bonds_angstrom": {"C150–Si181": 3.14}}]}, "charge −1": {"r²SCAN": [{"eV_higher": 2.04, "net_spin_moment_mu_B": 1, "new_bonds_angstrom": {"Si181–H248": 1.48, "Si181–H249": 1.46}, "broken_bonds_angstrom": {"C150–Si181": 3.81}}, {"eV_higher": 2.91, "net_spin_moment_mu_B": 1, "new_bonds_angstrom": {"Si151–Si181": 2.36, "Si168–H249": 1.6, "Si181–H248": 1.47}, "broken_bonds_angstrom": {"C150–Si181": 3.27}}]}, "charge −2": {"r²SCAN": [{"eV_higher": 1.8, "net_spin_moment_mu_B": 0, "new_bonds_angstrom": {"Si151–Si181": 2.35, "Si168–H249": 1.59, "Si181–H248": 1.48}, "broken_bonds_angstrom": {"C150–Si181": 3.09}}]}}, "charges_tried_and_not_held_with_the_passivant": {"HSE06": {"+3": "a hole lay in the stack's own filled states, wholly or in part"}, "r²SCAN": {"+3": "a hole lay in the stack's own filled states, wholly or in part"}}, "run_times": ["r²SCAN relaxation in our DFT code, 88 runs (246 to 248 atoms): 31 to 1,306 s each on 16 vCPUs (AMD EPYC, AMD EPYC 9755, Intel Xeon, Intel Xeon 6975P-C).", "search of the defect's forms with the learned potential PET-MAD, 6 runs (246 to 248 atoms): 263 to 1,182 s each on 16 vCPUs (AMD EPYC, Intel Xeon).", "r²SCAN single point with a search for lower states in our DFT code, 9 runs (246 to 248 atoms): 78 to 397 s each on 16 vCPUs (AMD EPYC, Intel Xeon, Intel Xeon 6975P-C).", "r²SCAN rough single points on the proposed forms in our DFT code, 16 runs (246 to 248 atoms): 17 to 355 s each on 16 vCPUs (AMD EPYC, AMD EPYC 9755, Intel Xeon).", "relaxations with a learned potential, and not DFT, 23 runs (246 to 248 atoms): 4 to 19 s each on one shared H100.", "HSE06 relaxation in our DFT code, 4 runs (246 to 247 atoms): 183 to 1,344 s each on 16 vCPUs (AMD EPYC, Intel Xeon).", "HSE06 single point with a search for lower states in our DFT code (247 atoms): 29 s on one H200.", "HSE06 single point with a search for lower states in our DFT code, 3 runs (246 atoms): 1,054 to 1,449 s each on 16 vCPUs (AMD EPYC, Intel Xeon).", "HISS single point with a search for lower states in our DFT code, 9 runs (246 to 248 atoms): 40 to 72 s each on one H100.", "HISS single point with a search for lower states in our DFT code (247 atoms): 47 s on one H200.", "TASK single point with a search for lower states in our DFT code, 9 runs (246 to 248 atoms): 10 to 19 s each on one H100.", "TASK single point with a search for lower states in our DFT code (247 atoms): 69 s on 16 vCPUs (AMD EPYC).", "r²SCAN relaxation in our DFT code, 21 runs (247 to 248 atoms): 10 to 38 s each on one H100.", "r²SCAN single point with a search for lower states in our DFT code, 6 runs (248 atoms): 10 to 16 s each on one H100.", "HSE06 relaxation in our DFT code, 12 runs (248 atoms): 14 to 62 s each on one H100.", "HSE06 single point with a search for lower states in our DFT code, 9 runs (248 atoms): 26 to 40 s each on one H100.", "r²SCAN displacements of hydrogen in our DFT code (248 atoms): 894 s on 16 vCPUs (AMD EPYC 9755)."]}